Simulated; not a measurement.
{"series": "Exchange of Cl in TaCl5 with a co-reactant, in the gas", "what_changes": "the co-reactant", "about": "These values are gathered from the members' own records, and the series may have further members that aren't given here. A pair of members is compared in the methods that have both. The methods disagree on it if two put it in opposite orders, each by more than any stated margin, and it's otherwise too close to tell if one is within that margin. Signs are counted likewise. A percentage is null where the mean size is within the margin. Agreement between methods doesn't show that they're right.", "quantities": [{"quantity": "the reaction's enthalpy at 298 K, in kJ/mol", "methods_and_checks": ["Single points, in Gaussian bases, on PBE0-D3(BJ) structures, with shared vibrational and spin–orbit terms. CCSD(T) is in a triple-zeta basis, with MP2's correction to quadruple zeta. A member may never have been made. The check that follows covers only the members that are marked as within it. On 30 measured exchange enthalpies (nearly all the mean, per ligand, of replacing all of a centre's halides, methyls or hydrides with HF or water), ωB97M-V is off by a mean of 5 kJ/mol (11%), and passes the marks that were set beforehand."], "members": [{"member": "H2, which leaves H on the centre and gives H–Cl", "ωB97M-V": 104.3, "PBE0-D3(BJ)": 107.5, "r²SCAN-D4": 118.8, "ωB97M(2)": 109.1, "CCSD(T)": 109.1}, {"member": "SiH4, which leaves H on the centre and gives SiH3–Cl", "ωB97M-V": 30.4, "PBE0-D3(BJ)": 35.8, "r²SCAN-D4": 41.4, "ωB97M(2)": 37.1, "CCSD(T)": 36.4}, {"member": "HF, which leaves F on the centre and gives H–Cl", "note": "It's within the check.", "ωB97M-V": -35.8, "PBE0-D3(BJ)": -24.5, "r²SCAN-D4": -36.2, "ωB97M(2)": -32.0, "CCSD(T)": -32.4}, {"member": "NH3, which leaves NH2 on the centre and gives H–Cl", "ωB97M-V": 11.5, "PBE0-D3(BJ)": 18.6, "r²SCAN-D4": 19.6, "ωB97M(2)": 12.5, "CCSD(T)": 11.2}, {"member": "H2O, which leaves OH on the centre and gives H–Cl", "ωB97M-V": -10.7, "PBE0-D3(BJ)": -2.1, "r²SCAN-D4": -7.8, "ωB97M(2)": -7.9, "CCSD(T)": -9.3}, {"member": "H2S, which leaves SH on the centre and gives H–Cl", "ωB97M-V": 25.9, "PBE0-D3(BJ)": 22.1, "r²SCAN-D4": 26.0, "ωB97M(2)": 21.9, "CCSD(T)": 21.7}], "agreement": {"margin": 4.0, "all methods": {"on_each_member's_sign": {"agree": 5, "disagree": 0, "too_close_to_tell": 1}, "on_each_pair's_order": {"agree": 14, "disagree": 0, "too_close_to_tell": 1}}, "PBE0-D3(BJ) against ωB97M-V": {"on_each_member's_sign": {"agree": 5, "disagree": 0, "too_close_to_tell": 1}, "on_each_pair's_order": {"agree": 14, "disagree": 0, "too_close_to_tell": 1}, "mean_difference": 5.3, "mean_absolute_difference_as_percent_of_the_mean_size": 18.0, "mean_absolute_difference_in_changes_between_members_as_percent_of_their_mean_size": 11.1}, "r²SCAN-D4 against ωB97M-V": {"on_each_member's_sign": {"agree": 6, "disagree": 0}, "on_each_pair's_order": {"agree": 15, "disagree": 0}, "mean_difference": 6.03, "mean_absolute_difference_as_percent_of_the_mean_size": 16.9, "mean_absolute_difference_in_changes_between_members_as_percent_of_their_mean_size": 13.4}, "ωB97M(2) against ωB97M-V": {"on_each_member's_sign": {"agree": 6, "disagree": 0}, "on_each_pair's_order": {"agree": 15, "disagree": 0}, "mean_difference": 2.52, "mean_absolute_difference_as_percent_of_the_mean_size": 10.6, "mean_absolute_difference_in_changes_between_members_as_percent_of_their_mean_size": 7.9}, "CCSD(T) against ωB97M-V": {"on_each_member's_sign": {"agree": 6, "disagree": 0}, "on_each_pair's_order": {"agree": 15, "disagree": 0}, "mean_difference": 1.85, "mean_absolute_difference_as_percent_of_the_mean_size": 9.2, "mean_absolute_difference_in_changes_between_members_as_percent_of_their_mean_size": 8.1}}}, {"quantity": "the saddle point's enthalpy over the separate reactants at 298 K, in kJ/mol", "methods_and_checks": ["Single points, in Gaussian bases, on PBE0-D3(BJ) structures, with shared vibrational and spin–orbit terms. CCSD(T) is in a triple-zeta basis, with MP2's correction to quadruple zeta. A member may never have been made. The check that follows covers only the members that are marked as within it. A check on 9 measured activation energies (of β-hydride elimination from alkyls of B, Al and Ga, and of the decay of SiH4, Si2H6 and GeH4) missed its marks, as only 5 gave a saddle in PBE0. With ωB97M-V added for such saddles, 9 of the same cases give one, and ωB97M-V is off by a mean of 10 kJ/mol (6.3%), and most on Si2H6, whose saddle lies under its products. Its changes between like molecules are 83% off, and too few are clear for a verdict. Any complex of the two reactants isn't calculated here. Where a Lewis acid meets a base such as NH3 or H2O, the barrier from their complex can be higher by 100 kJ/mol or more."], "members": [{"member": "H2, which leaves H on the centre and gives H–Cl", "ωB97M-V": 116.1, "PBE0-D3(BJ)": 105.1, "r²SCAN-D4": 110.2, "ωB97M(2)": 116.9, "CCSD(T)": 119.9}, {"member": "SiH4, which leaves H on the centre and gives SiH3–Cl", "ωB97M-V": 72.3, "PBE0-D3(BJ)": 66.2, "r²SCAN-D4": 73.6, "ωB97M(2)": 73.9, "CCSD(T)": 76.4}, {"member": "HF, which leaves F on the centre and gives H–Cl", "note": "The saddle lies below the separate reactants, which first bind to each other.", "ωB97M-V": -6.0, "PBE0-D3(BJ)": -3.4, "r²SCAN-D4": -17.0, "ωB97M(2)": -2.9, "CCSD(T)": 0.3}, {"member": "NH3, which leaves NH2 on the centre and gives H–Cl", "ωB97M-V": 23.8, "PBE0-D3(BJ)": 22.3, "r²SCAN-D4": 20.9, "ωB97M(2)": 23.3, "CCSD(T)": 24.0}, {"member": "H2O, which leaves OH on the centre and gives H–Cl", "ωB97M-V": 5.1, "PBE0-D3(BJ)": 5.3, "r²SCAN-D4": -3.6, "ωB97M(2)": 5.1, "CCSD(T)": 6.6}, {"member": "H2S, which leaves SH on the centre and gives H–Cl", "ωB97M-V": 29.3, "PBE0-D3(BJ)": 13.3, "r²SCAN-D4": 15.1, "ωB97M(2)": 25.6, "CCSD(T)": 28.0}], "agreement": {"margin": 4.0, "all methods": {"on_each_member's_sign": {"agree": 4, "disagree": 0, "too_close_to_tell": 2}, "on_each_pair's_order": {"agree": 14, "disagree": 1}}, "PBE0-D3(BJ) against ωB97M-V": {"on_each_member's_sign": {"agree": 5, "disagree": 0, "too_close_to_tell": 1}, "on_each_pair's_order": {"agree": 14, "disagree": 1}, "mean_difference": -5.3, "mean_absolute_difference_as_percent_of_the_mean_size": 14.8, "mean_absolute_difference_in_changes_between_members_as_percent_of_their_mean_size": 16.0}, "r²SCAN-D4 against ωB97M-V": {"on_each_member's_sign": {"agree": 5, "disagree": 0, "too_close_to_tell": 1}, "on_each_pair's_order": {"agree": 14, "disagree": 1}, "mean_difference": -6.9, "mean_absolute_difference_as_percent_of_the_mean_size": 17.4, "mean_absolute_difference_in_changes_between_members_as_percent_of_their_mean_size": 12.8}, "ωB97M(2) against ωB97M-V": {"on_each_member's_sign": {"agree": 5, "disagree": 0, "too_close_to_tell": 1}, "on_each_pair's_order": {"agree": 14, "disagree": 0, "too_close_to_tell": 1}, "mean_difference": 0.217, "mean_absolute_difference_as_percent_of_the_mean_size": 3.8, "mean_absolute_difference_in_changes_between_members_as_percent_of_their_mean_size": 5.0}, "CCSD(T) against ωB97M-V": {"on_each_member's_sign": {"agree": 5, "disagree": 0, "too_close_to_tell": 1}, "on_each_pair's_order": {"agree": 14, "disagree": 0, "too_close_to_tell": 1}, "mean_difference": 2.43, "mean_absolute_difference_as_percent_of_the_mean_size": 6.8, "mean_absolute_difference_in_changes_between_members_as_percent_of_their_mean_size": 6.4}}}]}